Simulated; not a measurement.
{"formula": "La3Fe2Si4", "space_group": "C2/m", "property": "magnetic ground state among collinear orders", "method": {"name": "r²SCAN", "program": "dft", "known_error": "On metals of V to Ni other than oxides and halides in our tests, it told rightly whether a magnet has a net moment or is an antiferromagnet in 82 of 96, made strong magnets' net moments 14% too large on average, and gave moments to 13 of 22 that have no magnetic order. Its competing phases and elements may have used any of our builds. Put on one zero, their energies agreed within 0.13 meV per atom in nine of ten, but about one magnetic run in fifty ended in another state."}, "notes": ["The moments are spins alone, and a site's is that within a sphere whose radius is about 0.4 of its atom's shortest bond.", "A label such as La1 counts that element's sites, in the structure's order.", "r²SCAN puts the magnetic metals Cr, Fe and Co too low in energy beside many of their compounds, so one that has been made can seem unstable, most of all where that element is among its competing phases.", "Plain r²SCAN's moments in the antiferromagnetic metals that we tested were about right where the measured ones are large, but 1 to 2 μB too high where those are about 2 μB or less. Plain r²SCAN also gives moments, small or large, to many metals that have no magnetic order."], "caution": "Some of these results are doubtful; see the notes after them.", "structure": {"cell": {"a": 11.708, "b": 4.122, "c": 8.369, "beta": 109.48}, "sites": [["La", "2a", 0, 0, 0], ["La", "4i", 0.3915, 0, 0.3173], ["Fe", "4i", 0.2971, 0, 0.6471], ["Si", "4i", 0.1224, 0, 0.399], ["Si", "4i", 0.2774, 0, 0.9288]], "relaxed_in": "r²SCAN", "starting_structure": "a guess, made by putting other elements into a structure that a learned potential had relaxed, and scaling its cell"}, "values": {"magnetic_order": "antiferromagnetic", "kind_of_order_is_decided_in_this_method": true, "net_moment_μB_per_formula_unit": 0.0, "site_moments_μB": {"La1": [0.07, -0.07], "Fe": [2.33, -2.33]}, "list_of_orders": [{"order": "the ground state's order (spins opposed in all of the Fe–Fe pairs at 3.12 Å, none at 6.04 Å, all at 6.21 Å and none at 6.23 Å)", "energy_meV_per_magnetic_atom": -167}, {"order": "spins opposed in all of the Fe–Fe pairs at 3.12 Å, all at 6.04 Å, none at 6.21 Å and all at 6.23 Å", "energy_meV_per_magnetic_atom": -146}, {"order": "spins opposed in none of the Fe–Fe pairs at 3.12 Å, all at 6.04 Å, all at 6.21 Å and none at 6.23 Å", "energy_meV_per_magnetic_atom": -15.4}, {"order": "spins opposed in none of the Fe–Fe pairs at 3.12 Å, all at 6.04 Å, all at 6.21 Å and all at 6.23 Å", "energy_meV_per_magnetic_atom": -4.1}, {"order": "parallel spins", "energy_meV_per_magnetic_atom": 0}]}, "ground_state": {"method": "r²SCAN", "program": "dft", "energy_above_hull_meV_per_atom": 78}, "notes_on_the_results": {"notes": ["By their coarse meshes of k-points, the list's energies can be several meV off.", "Spins are opposed in all of the Fe–Fe pairs at 3.12 Å and in none at 4.12 Å. The spins form alternating (1 0 −2) layers, 2.1 Å apart.", "This is the lowest state found from 24 collinear starts. The list's distances and energies, per Fe, are from rougher runs with fewer k-points, on one structure close to the final one. With the two compared states relaxed and with the full k-points, this state lies 122 meV per Fe below parallel spins. The list leaves out further states, from −1.1 up."]}}